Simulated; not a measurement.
{"formula": "La5Pd5Au2", "space_group": "C2/m", "property": "plasma frequency and Fermi velocity", "method": {"name": "r²SCAN", "program": "The DFT code and BoltzTraP2 26.3.1", "known_error": "In our tests on 28 metals, its plasma frequencies missed the measured ones by 13% in the median and were mostly too high, most of all in the magnets Fe and FeSn, at 1.7 and 2.6 times the measured."}, "notes": ["BoltzTraP2 interpolated the bands from 3989 irreducible k-points. The sums over the Fermi surface are at 300 K, without spin–orbit coupling. The plasma frequency is Drude's, unscreened. All electrons are taken to have one mean free path λ, which isn't calculated. Correlations that make electrons heavier are left out."], "structure": {"cell": {"a": 15.85, "b": 4.143, "c": 11.399, "beta": 127.7}, "sites": [["La", "2a", 0, 0, 0], ["La", "4i", 0.0991, 0, 0.4198], ["La", "4i", 0.1975, 0, 0.8263], ["Pd", "2d", 0, 0.5, 0.5], ["Pd", "4i", 0.2818, 0, 0.3408], ["Pd", "4i", 0.4227, 0, 0.1355], ["Au", "4i", 0.3602, 0, 0.7434]], "relaxed_in": "r²SCAN", "starting_structure": "a calculated one from the Alexandria database"}, "values": {"plasma_frequency_eV": 2.75, "rms_fermi_velocity_1e5_m_per_s": 3.23, "resistivity_times_mean_free_path_1e-16_ohm_m2": 22.8, "lowest_plasma_frequency_eV": 2.31, "highest_plasma_frequency_eV": 3.07, "resistivity_times_mean_free_path_along_best_axis_1e-16_ohm_m2": 19.4, "resistivity_times_mean_free_path_along_worst_axis_1e-16_ohm_m2": 31.3}, "ground_state": {"method": "r²SCAN", "program": "dft", "energy_above_hull_meV_per_atom": 47, "magnetic_order": "none"}, "notes_on_the_results": {"notes": ["The plasma frequency is 3.07 eV along b, 2.82 at 7° from a and 2.31 at 7° from the normal to the ab plane, with a root mean square of 2.75. On their own k-mesh, these sums have 0.69 states per eV and atom at the Fermi level.", "The resistivity times λ is 19.4 × 10⁻¹⁶ Ω m² along b, 20.8 at 6° from a and 31.3 at 6° from the normal to the ab plane, with a harmonic mean of 22.8."]}, "run_times": {"this_property": ["r²SCAN single point with band energies, 14 runs (12 atoms, 180 k-points): from 22 s (bands at 85 k-points) to 98 s (bands at 798 k-points) on 16 vCPUs, summing to 12 min.", "BoltzTraP2, band interpolation and Boltzmann transport, 4 runs (12 atoms, 8 bands): from 3 s (85 irreducible k-points) to 17 s (1,440 irreducible k-points) on 4 vCPUs (AMD EPYC), summing to 28 s.", "BoltzTraP2, band interpolation and Boltzmann transport (12 atoms, 8 bands, 3,989 irreducible k-points): 40 s on 32 vCPUs (AMD EPYC).", "Together these used 3.5 vCPU-hours."]}}